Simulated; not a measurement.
{"material": "KNbO₃/K₀.₅Ag₀.₅NbO₃ on SrTiO₃(001)", "family": "junctions of perovskite oxides", "design": {"substrate": "SrTiO3", "face": "001", "first": "KNbO3", "second": "K0.5Ag0.5NbO3"}, "junction": "KNbO₃/K₀.₅Ag₀.₅NbO₃ on SrTiO₃(001)", "structure": "perovskite", "substrate": "SrTiO₃", "face": "(001)", "method": {"program": "dft", "version": "0.2.0 for most permittivities and relaxations of superlattices", "settings": "PAW at 520 eV. Each layer is relaxed in r²SCAN as a strained bulk crystal. Its band edges are those of a dielectric-dependent hybrid, which is PBE0 with its share of exact exchange set once to the inverse of the layer's electronic permittivity in r²SCAN. r²SCAN adds the shifts from a finer k-mesh and from spin–orbit coupling. The potentials at the atoms of an r²SCAN superlattice line up the two layers, whose middles are held while the interfaces relax, and the barriers are the mean of its two interfaces'."}, "check_against_measurements": {"summary": "The barrier for holes was compared with five measured junctions (Schafranek et al., 2011; Treske et al., 2015; Baniecki et al., 2017; Kim et al., 2019; Hoffmann et al., 2026), which are too few for a verdict. Two of the five are photoemission values that their authors think 0.3 and 0.4 eV too small, and two more junctions were left out since laboratories disagree. Its mean error was 0.58 eV in a value, more than the measured values' mean size of 0.34 eV, and 0.43 eV in a change between two junctions, which beats predicting no change (0.73 eV) only through one of the five. Two barriers calculated as 1.1 eV were measured as 0.16 and 0.30 eV, and one calculated as −0.54 eV as 0.15 eV. HSE06, which hadn't been chosen beforehand, did better on the same five, with 0.37 eV in a value and 0.16 eV in a change. The barrier for electrons did worse than predicting no change, with a mean error of 1.2 eV on six junctions, whose values were derived from valence offsets and gaps, or from tunnelling fits that their authors call underestimates (Kim et al., 2017 and 2019; Cho et al., 2021). Alloys and the gaps are unchecked.", "properties": {"barrier for holes": {"bar": "missed, with too few cases, an error in a change of 0.43 eV, against a bar of 0.35 and 0.73 for predicting no change, and an error in a value of 0.58 eV, against a bar of 0.17", "least_change_taken_as_resolved": "0.75 eV"}}, "failed": {"barrier for electrons": "an error in a change of 0.83 eV, against a bar of 0.13 and 0.27 for predicting no change"}}, "warnings": "An alloy is one small ordered cell, the interfaces are undoped, and the atoms don't vibrate. Whether a layer could be grown, or would relax its strain, separate or take another structure, is untested. Each bulk layer keeps a centre of inversion, so a ferroelectric is calculated unpolarised. The superlattice's free planes can polarise. In five junctions with a titanate, barring their moves in the plane changed the r²SCAN line-up by up to 0.05 eV. Relaxed in the DFT code's r²SCAN, eleven alloys' lattice constants lay from 0.1% below to 0.8% above the interpolated ones, so an alloy's strains can be out by that much. Two B cations in equal amounts are in rock-salt order, whose gap may be far from a random alloy's. The layers share an AO plane at one interface and a BO₂ plane at the other, and the barriers are the mean of the two. Those planes leave no charge even where the cations' valences differ, so any electron gas is left out.", "definitions": "The barrier for electrons is the second layer's conduction edge less the first's, and that for holes is the first's valence edge less the second's. Of the four methods, the last is the result, and the only one that the check against measurements speaks of. The substrate only sets the lattice in the plane. Strain is positive under tension, against a lattice that in an alloy is interpolated linearly between calculated ones.", "barriers_from_the_first_layer_into_the_second_eV": {"r²SCAN": {"electrons": 0.121, "holes": -0.434}, "HSE06": {"electrons": 0.122, "holes": -0.334}, "dielectric-dependent hybrid": {"electrons": 0.081, "holes": -0.478}, "that hybrid with spin–orbit coupling": {"electrons": 0.12, "holes": -0.515}}, "calculated_alignment": "staggered (type II)", "layers": [{"material": "KNbO₃", "is_an_ordered_model_of_an_alloy": false, "strains_along_the_cell_vectors_in_the_plane_percent": [-2.26, -2.26], "principal_strains_in_the_plane_percent": [-2.26, -2.26], "strain_along_the_growth_percent": 0.91, "mean_bonds_A": {"Nb–O": 1.974}, "mean_B_O_B_angles_degrees": {"in the plane": 179.7, "across the plane": 179.9}, "electronic_permittivity_r2scan": 5.63, "share_of_exact_exchange": 0.178, "orbitals_of_the_edges_r2scan": {"valence": {"O 2p": 0.999}, "conduction": {"Nb 4d": 1.0}}, "gap_eV": {"r²SCAN": 2.002, "HSE06": 2.894, "dielectric-dependent hybrid": 3.028, "that hybrid with spin–orbit coupling": 2.983}, "structure_before_relaxing_A": {"symbols": ["O", "O", "O", "O", "O", "O", "O", "O", "O", "O", "O", "O", "Nb", "Nb", "Nb", "Nb", "K", "K", "K", "K"], "cell": [[5.524, 0.0, 0.0], [0.0, 5.524, 0.0], [0.0, 0.0, 8.102603]], "positions": [[1.2429, 1.5191, -0.202594], [4.0049, 1.2429, 0.202594], [1.5191, 4.2811, -0.202594], [4.2811, 4.0049, 0.202594], [0.276161, 0.0, 2.025651], [2.485839, 2.762, 2.025651], [1.2429, 1.5191, 4.253895], [4.0049, 1.2429, 3.848708], [1.5191, 4.2811, 4.253895], [4.2811, 4.0049, 3.848708], [-0.276161, 0.0, 6.076952], [3.038161, 2.762, 6.076952], [0.0, 0.0, 0.0], [2.762, 2.762, 0.0], [0.0, 0.0, 4.051302], [2.762, 2.762, 4.051302], [2.762, 0.0, 2.025651], [0.0, 2.762, 2.025651], [2.762, 0.0, 6.076952], [0.0, 2.762, 6.076952]]}, "structure_after_relaxing_A": {"symbols": ["O", "O", "O", "O", "O", "O", "O", "O", "O", "O", "O", "O", "Nb", "Nb", "Nb", "Nb", "K", "K", "K", "K"], "cell": [[5.524, 0.0, 0.0], [0.0, 5.524, 0.0], [0.0, 0.0, 8.064634]], "positions": [[1.378053, 1.383935, 8.0637], [4.140053, 1.378065, 0.000934], [1.383947, 4.145935, 8.0637], [4.145947, 4.140065, 0.000934], [0.001094, 0.00026, 2.016159], [2.760906, 2.76226, 2.016159], [1.378053, 1.383935, 4.033251], [4.140053, 1.378065, 4.031383], [1.383947, 4.145935, 4.033251], [4.145947, 4.140065, 4.031383], [5.522906, -0.00026, 6.048476], [2.763094, 2.76174, 6.048476], [0.0, -0.0, 0.0], [2.762, 2.762, 0.0], [0.0, -0.0, 4.032317], [2.762, 2.762, 4.032317], [2.762119, 2.6e-05, 2.016159], [-0.000119, 2.762026, 2.016159], [2.761881, -2.6e-05, 6.048476], [0.000119, 2.761974, 6.048476]]}}, {"material": "K₀.₅Ag₀.₅NbO₃", "is_an_ordered_model_of_an_alloy": true, "strains_along_the_cell_vectors_in_the_plane_percent": [-1.41, -1.41], "principal_strains_in_the_plane_percent": [-1.41, -1.41], "strain_along_the_growth_percent": 0.94, "mean_bonds_A": {"Nb–O": 1.982}, "mean_B_O_B_angles_degrees": {"in the plane": 165.8, "across the plane": 168.6}, "electronic_permittivity_r2scan": 6.3, "share_of_exact_exchange": 0.159, "orbitals_of_the_edges_r2scan": {"valence": {"O 2p": 0.47, "Ag 4d": 0.529}, "conduction": {"Nb 4d": 1.0}}, "gap_eV": {"r²SCAN": 1.689, "HSE06": 2.682, "dielectric-dependent hybrid": 2.632, "that hybrid with spin–orbit coupling": 2.588}, "structure_before_relaxing_A": {"symbols": ["O", "O", "O", "O", "O", "O", "O", "O", "O", "O", "O", "O", "Nb", "Nb", "Nb", "Nb", "K", "Ag", "K", "Ag"], "cell": [[5.524, 0.0, 0.0], [0.0, 5.524, 0.0], [0.0, 0.0, 7.991801]], "positions": [[1.2429, 1.5191, -0.199791], [4.0049, 1.2429, 0.199791], [1.5191, 4.2811, -0.199791], [4.2811, 4.0049, 0.199791], [0.276206, 0.0, 1.99795], [2.485794, 2.762, 1.99795], [1.2429, 1.5191, 4.195691], [4.0049, 1.2429, 3.796109], [1.5191, 4.2811, 4.195691], [4.2811, 4.0049, 3.796109], [-0.276206, 0.0, 5.99385], [3.038206, 2.762, 5.99385], [0.0, 0.0, 0.0], [2.762, 2.762, 0.0], [0.0, 0.0, 3.9959], [2.762, 2.762, 3.9959], [2.762, 0.0, 1.99795], [0.0, 2.762, 1.99795], [2.762, 0.0, 5.99385], [0.0, 2.762, 5.99385]]}, "structure_after_relaxing_A": {"symbols": ["O", "O", "O", "O", "O", "O", "O", "O", "O", "O", "O", "O", "Nb", "Nb", "Nb", "Nb", "K", "Ag", "K", "Ag"], "cell": [[5.524, 0.0, 0.0], [0.0, 5.524, 0.0], [0.0, 0.0, 7.998595]], "positions": [[1.240899, 1.521101, 7.789851], [4.001906, 1.239904, -8e-06], [1.522094, 4.284096, 7.998603], [4.283101, 4.002899, 0.208744], [0.102548, 0.170794, 1.999649], [2.591275, 2.6594, 1.999649], [1.240899, 1.521101, 4.208041], [4.001906, 1.239904, 3.999306], [1.522094, 4.284096, 3.999289], [4.283101, 4.002899, 3.790554], [5.421452, -0.170794, 5.998946], [2.932725, 2.8646, 5.998946], [-0.0, -0.0, 0.0], [2.762, 2.762, 0.0], [-0.0, -0.0, 3.999297], [2.762, 2.762, 3.999297], [2.789783, -0.027762, 1.999649], [0.019536, 2.742438, 1.999649], [2.734217, 0.027762, 5.998946], [-0.019536, 2.781562, 5.998946]]}}], "superlattice": {"thicknesses_A": {"K₀.₅Ag₀.₅NbO₃": 22.0, "KNbO₃": 26.2}, "atoms_held": [1, 3, 6, 8, 11, 14, 17, 20, 23, 26, 29, 31, 34, 36, 39, 42, 45, 48, 51, 53, 56, 59, 63, 66, 70, 73, 76, 79, 82, 85, 89, 92, 95, 98, 102, 105, 108, 111, 115, 118], "structure_before_relaxing_A": {"symbols": ["O", "O", "O", "O", "O", "O", "O", "O", "O", "O", "O", "O", "O", "O", "O", "O", "O", "O", "O", "O", "O", "O", "O", "O", "O", "O", "O", "O", "O", "O", "O", "O", "O", "Nb", "Nb", "Nb", "Nb", "Nb", "Nb", "Nb", "Nb", "Nb", "Nb", "Nb", "K", "K", "K", "Ag", "Ag", "Ag", "K", "K", "Ag", "Ag", "Ag", "O", "O", "O", "O", "O", "O", "O", "O", "O", "O", "O", "O", "O", "O", "O", "O", "O", "O", "O", "O", "O", "O", "O", "O", "O", "O", "O", "O", "O", "O", "O", "O", "O", "O", "O", "O", "O", "O", "O", "Nb", "Nb", "Nb", "Nb", "Nb", "Nb", "Nb", "Nb", "Nb", "Nb", "Nb", "Nb", "Nb", "K", "K", "K", "K", "K", "K", "K", "K", "K", "K", "K", "K", "K"], "cell": [[5.524, 0.0, 0.0], [0.0, 5.524, 0.0], [0.0, 0.0, 48.206197]], "positions": [[1.240899, 1.521101, 47.997453], [1.240899, 1.521101, 7.789851], [1.240899, 1.521101, 15.788446], [4.001906, 1.239904, 7.998587], [4.001906, 1.239904, 15.997182], [1.522094, 4.284096, 8e-06], [1.522094, 4.284096, 7.998603], [1.522094, 4.284096, 15.997198], [4.283101, 4.002899, 8.207339], [4.283101, 4.002899, 16.205934], [0.102548, 0.170794, 1.999649], [0.102548, 0.170794, 9.998244], [0.102548, 0.170794, 17.996839], [2.591275, 2.6594, 1.999649], [2.591275, 2.6594, 9.998244], [2.591275, 2.6594, 17.996839], [1.240899, 1.521101, 4.208041], [1.240899, 1.521101, 12.206636], [1.240899, 1.521101, 20.205231], [4.001906, 1.239904, 3.999306], [4.001906, 1.239904, 11.997901], [4.001906, 1.239904, 19.996496], [1.522094, 4.284096, 3.999289], [1.522094, 4.284096, 11.997884], [1.522094, 4.284096, 19.996479], [4.283101, 4.002899, 3.790554], [4.283101, 4.002899, 11.789149], [4.283101, 4.002899, 19.787744], [5.421452, 5.353206, 5.998946], [5.421452, 5.353206, 13.997541], [2.932725, 2.8646, 5.998946], [2.932725, 2.8646, 13.997541], [2.932725, 2.8646, 21.996136], [-0.0, 0.0, 0.0], [-0.0, 0.0, 7.998595], [-0.0, 0.0, 15.99719], [2.762, 2.762, 7.998595], [2.762, 2.762, 15.99719], [-0.0, 0.0, 3.999297], [-0.0, 0.0, 11.997892], [-0.0, 0.0, 19.996487], [2.762, 2.762, 3.999297], [2.762, 2.762, 11.997892], [2.762, 2.762, 19.996487], [2.789783, 5.496238, 1.999649], [2.789783, 5.496238, 9.998244], [2.789783, 5.496238, 17.996839], [0.019536, 2.742438, 1.999649], [0.019536, 2.742438, 9.998244], [0.019536, 2.742438, 17.996839], [2.734217, 0.027762, 5.998946], [2.734217, 0.027762, 13.997541], [5.504464, 2.781562, 5.998946], [5.504464, 2.781562, 13.997541], [5.504464, 2.781562, 21.996136], [1.378053, 1.383935, 24.011361], [1.378053, 1.383935, 32.075995], [1.378053, 1.383935, 40.140629], [4.140053, 1.378065, 24.013229], [4.140053, 1.378065, 32.077863], [4.140053, 1.378065, 40.142497], [4.140053, 1.378065, 0.000934], [1.383947, 4.145935, 24.011361], [1.383947, 4.145935, 32.075995], [1.383947, 4.145935, 40.140629], [4.145947, 4.140065, 24.013229], [4.145947, 4.140065, 32.077863], [4.145947, 4.140065, 40.142497], [4.145947, 4.140065, 0.000934], [0.001094, 0.00026, 26.028454], [0.001094, 0.00026, 34.093088], [0.001094, 0.00026, 42.157722], [2.760906, 2.76226, 26.028454], [2.760906, 2.76226, 34.093088], [2.760906, 2.76226, 42.157722], [1.378053, 1.383935, 28.045546], [1.378053, 1.383935, 36.11018], [1.378053, 1.383935, 44.174814], [4.140053, 1.378065, 28.043678], [4.140053, 1.378065, 36.108312], [4.140053, 1.378065, 44.172946], [1.383947, 4.145935, 28.045546], [1.383947, 4.145935, 36.11018], [1.383947, 4.145935, 44.174814], [4.145947, 4.140065, 28.043678], [4.145947, 4.140065, 36.108312], [4.145947, 4.140065, 44.172946], [5.522906, 5.52374, 21.996137], [5.522906, 5.52374, 30.060771], [5.522906, 5.52374, 38.125405], [5.522906, 5.52374, 46.190039], [2.763094, 2.76174, 30.060771], [2.763094, 2.76174, 38.125405], [2.763094, 2.76174, 46.190039], [0.0, 0.0, 24.012295], [0.0, 0.0, 32.076929], [0.0, 0.0, 40.141563], [2.762, 2.762, 24.012295], [2.762, 2.762, 32.076929], [2.762, 2.762, 40.141563], [2.762, 2.762, -0.0], [0.0, 0.0, 28.044612], [0.0, 0.0, 36.109246], [0.0, 0.0, 44.17388], [2.762, 2.762, 28.044612], [2.762, 2.762, 36.109246], [2.762, 2.762, 44.17388], [2.762119, 2.6e-05, 26.028454], [2.762119, 2.6e-05, 34.093088], [2.762119, 2.6e-05, 42.157722], [5.523881, 2.762026, 26.028454], [5.523881, 2.762026, 34.093088], [5.523881, 2.762026, 42.157722], [2.761881, 5.523974, 21.996137], [2.761881, 5.523974, 30.060771], [2.761881, 5.523974, 38.125405], [2.761881, 5.523974, 46.190039], [0.000119, 2.761974, 30.060771], [0.000119, 2.761974, 38.125405], [0.000119, 2.761974, 46.190039]]}, "structure_after_relaxing_A": {"symbols": ["O", "O", "O", "O", "O", "O", "O", "O", "O", "O", "O", "O", "O", "O", "O", "O", "O", "O", "O", "O", "O", "O", "O", "O", "O", "O", "O", "O", "O", "O", "O", "O", "O", "Nb", "Nb", "Nb", "Nb", "Nb", "Nb", "Nb", "Nb", "Nb", "Nb", "Nb", "K", "K", "K", "Ag", "Ag", "Ag", "K", "K", "Ag", "Ag", "Ag", "O", "O", "O", "O", "O", "O", "O", "O", "O", "O", "O", "O", "O", "O", "O", "O", "O", "O", "O", "O", "O", "O", "O", "O", "O", "O", "O", "O", "O", "O", "O", "O", "O", "O", "O", "O", "O", "O", "O", "Nb", "Nb", "Nb", "Nb", "Nb", "Nb", "Nb", "Nb", "Nb", "Nb", "Nb", "Nb", "Nb", "K", "K", "K", "K", "K", "K", "K", "K", "K", "K", "K", "K", "K"], "cell": [[5.524, 0.0, 0.0], [0.0, 5.524, 0.0], [0.0, 0.0, 48.206197]], "positions": [[1.364855, 1.410816, 48.136801], [1.240899, 1.521101, 7.789851], [1.267734, 1.509767, 15.803774], [4.001906, 1.239904, 7.998587], [4.031024, 1.243004, 15.992423], [1.48662, 4.220632, -0.032498], [1.522094, 4.284096, 7.998603], [1.5637, 4.307414, 15.993469], [4.283101, 4.002899, 8.207339], [4.327867, 3.973408, 16.204498], [0.067125, 0.105933, 1.998289], [0.102548, 0.170794, 9.998244], [0.09267, 0.162248, 18.003299], [2.679676, 2.701493, 2.004377], [2.591275, 2.6594, 9.998244], [2.61929, 2.679859, 17.995723], [1.257741, 1.516958, 4.163368], [1.240899, 1.521101, 12.206636], [1.185717, 1.588841, 20.160299], [4.01367, 1.216766, 4.001607], [4.001906, 1.239904, 11.997901], [3.980977, 1.254704, 20.000422], [1.57743, 4.313117, 3.998673], [1.522094, 4.284096, 11.997884], [1.552509, 4.340097, 20.005167], [4.347886, 3.945931, 3.828515], [4.283101, 4.002899, 11.789149], [4.279639, 4.022912, 19.850189], [5.433035, 5.359442, 6.001745], [5.421452, 5.353206, 13.997541], [2.935093, 2.856834, 5.999415], [2.932725, 2.8646, 13.997541], [2.863905, 2.826041, 22.005585], [-0.053945, -0.005343, -0.003627], [0.0, 0.0, 7.998595], [-0.073887, -0.021733, 16.00324], [2.762, 2.762, 7.998595], [2.678664, 2.768669, 15.993374], [-0.088226, -0.019029, 3.994587], [0.0, 0.0, 11.997892], [0.01887, -0.086545, 19.995113], [2.674899, 2.78246, 4.006307], [2.762, 2.762, 11.997892], [2.741428, 2.677113, 20.007672], [2.752566, 5.516944, 1.970794], [2.789783, 5.496238, 9.998244], [2.785394, 5.487093, 17.995372], [-0.031039, 2.708271, 1.995291], [0.019536, 2.742438, 9.998244], [-0.032335, 2.696067, 18.0046], [2.717606, 0.036274, 6.007242], [2.734217, 0.027762, 13.997541], [5.481747, 2.756628, 6.004386], [5.504464, 2.781562, 13.997541], [5.469948, 2.729626, 22.008681], [1.265877, 1.512349, 23.908714], [1.378053, 1.383935, 32.075995], [1.365116, 1.412525, 40.13704], [4.07065, 1.337801, 24.040854], [4.140053, 1.378065, 32.077863], [4.15803, 1.411897, 40.141168], [4.106063, 1.31619, -0.031965], [1.466739, 4.257363, 24.039228], [1.383947, 4.145935, 32.075995], [1.396859, 4.175026, 40.140688], [4.182314, 4.120264, 24.068793], [4.145947, 4.140065, 32.077863], [4.128419, 4.173701, 40.145235], [4.265175, 4.034121, 0.099132], [0.025966, 0.032566, 26.027957], [0.001094, 0.00026, 34.093088], [0.005822, 0.012432, 42.156257], [2.733089, 2.746511, 26.024585], [2.760906, 2.76226, 34.093088], [2.75661, 2.76239, 42.156622], [1.36874, 1.409242, 28.062027], [1.378053, 1.383935, 36.11018], [1.372842, 1.404272, 44.193516], [4.160686, 1.415359, 28.044366], [4.140053, 1.378065, 36.108312], [4.165173, 1.416689, 44.170652], [1.393734, 4.170781, 28.047351], [1.383947, 4.145935, 36.11018], [1.392004, 4.16852, 44.168839], [4.126373, 4.175745, 28.02491], [4.145947, 4.140065, 36.108312], [4.124737, 4.176302, 44.151716], [5.469093, 5.452082, 22.000276], [5.519154, 5.524516, 30.060342], [5.522906, 5.52374, 38.125405], [5.501976, 5.496825, 46.189145], [2.766779, 2.769743, 30.060586], [2.763094, 2.76174, 38.125405], [2.792174, 2.791645, 46.185689], [0.003887, -0.06532, 24.008112], [0.0, 0.0, 32.076929], [-0.000935, -0.049251, 40.140002], [2.760347, 2.706752, 24.009458], [2.762, 2.762, 32.076929], [2.760412, 2.711908, 40.141982], [2.696892, 2.760191, -0.002719], [0.001864, -0.050867, 28.041464], [0.0, 0.0, 36.109246], [-0.00976, -0.053071, 44.16899], [2.760143, 2.708182, 28.04523], [2.762, 2.762, 36.109246], [2.755974, 2.712537, 44.174054], [2.77044, -0.022292, 26.04237], [2.762119, 2.6e-05, 34.093088], [2.759527, -0.017162, 42.154942], [5.518858, 2.742788, 26.02713], [5.523881, 2.762026, 34.093088], [5.522158, 2.744634, 42.156053], [2.758156, 5.515104, 22.032074], [2.762404, 5.51486, 30.063351], [2.761881, 5.523974, 38.125405], [2.747042, 5.521069, 46.172096], [-0.00026, 2.753569, 30.063465], [0.000119, 2.761974, 38.125405], [-0.012355, 2.747135, 46.187858]]}}, "run_times": ["r²SCAN relaxation of a strained layer in the DFT code, 4 runs (20 atoms): 18 to 39 s each on 16 vCPUs (AMD EPYC).", "r²SCAN bands and permittivity of a strained layer in the DFT code, 2 runs (20 atoms): 45 to 104 s each on 16 vCPUs (AMD EPYC, Intel Xeon).", "r²SCAN, HSE06, dielectric-dependent hybrid and spin–orbit levels of a strained layer in the DFT code, 2 runs (20 atoms): 90 to 104 s each on 16 vCPUs (AMD EPYC).", "r²SCAN relaxation of the superlattice (120 atoms): 405 s on 16 vCPUs (Intel Xeon)."]}